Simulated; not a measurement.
{"material": "amorphous Si₉₄La₆ oxynitride with 48% N", "family": "silicate glasses and oxynitrides", "design": {"base": "Si", "second": "La", "second_percent": 6, "third": null, "third_percent": 0, "fourth": null, "fourth_percent": 0, "nitrogen": 48}, "nominal_atomic_percent": {"La": 2.32, "N": 29.46, "O": 31.91, "Si": 36.31}, "method": "One cell of this glass, which learned potentials quenched from the melt and DFT then relaxed. One cell's values scatter about the glass's. Springs kept the hot anions from pairing. So fast a quench leaves more disorder than a real glass has, and the composition may really crystallise or unmix. VASP then calculated the cells in r²SCAN+rVV10 at one k-point, without spin. A cell counts as relaxed if no force is over 0.15 eV/Å. A learned potential proposes how the ions follow a strain or a field, and directions in which it slides are pinned. That can leave one cell's modulus a fifth too high. The moduli are Voigt's averages, an upper bound. Neighbours are counted within 1.32 times the cation's usual distance to its three nearest anions, and their means are over the cations. The mean bond length averages each kind of bond's median. The formation energy is from the elements' crystals and molecules, whose runs had their own cutoff and k-meshes, with no correction. The electrons' responses are plain r²SCAN's. The spectrum is of independent electrons on a finer mesh, with the empty bands raised by HSE06's shift. Tauc's line is fitted where α is 30,000 to 200,000 per cm, and no gap is given where it ends well below the cells' lowest transitions. The index is at 633 nm, from ε∞ in a finite field, with that spectrum's dispersion.", "check_against_measurements": {"summary": "Against measurements on dense films and bulk glasses of oxides and oxynitrides, this method's mean error, and its root-mean-square error in a change, were: density 1% low and 5% (45 cases); Young's modulus 18% low and 21% (29 cases); index 1% high and 3% (34 cases); dielectric constant κ 3% low and 37% (76 cases); Tauc gap 13% low and 23% (31 cases, and 1 with no value). Over amorphous materials of all sorts, they were 1% high and 2% for 50 bond lengths, and 1% high and 13% for 53 coordination numbers. No formation energy or thermal conductivity was compared.", "properties": {"density": {"bar": "met", "least_change_taken_as_resolved": "12%"}, "Young's modulus": {"bar": "missed, with an error in a change of 21% (23% among films), against a bar of 11% and 64% for predicting no change", "least_change_taken_as_resolved": "26%"}, "refractive index": {"bar": "missed, with an error in a change of 4.1% among films, against a bar of 3.5% and 19% for predicting no change", "least_change_taken_as_resolved": "7%"}, "dielectric constant κ": {"bar": "missed, with an error in a change of 37% (45% among films), against a bar of 15% and 90% for predicting no change", "least_change_taken_as_resolved": "57%"}, "Tauc gap": {"bar": "missed, with an error in a change of 23%, against a bar of 9% and 39% for predicting no change", "least_change_taken_as_resolved": "26%"}, "mean bond length": {"bar": "missed, with an error in a change of 2.7% among films, against a bar of 2% and 22% for predicting no change", "least_change_taken_as_resolved": "4%"}, "mean coordination number": {"bar": "missed, with an error in a change of 13% (15% among films), against a bar of 10% and 69% for predicting no change", "least_change_taken_as_resolved": "17%"}}}, "atoms_in_the_cell": {"La": 2, "N": 28, "O": 31, "Si": 35}, "density_g_per_cm3": 3.103, "youngs_modulus_gpa": 162.372, "mean_coordination": 4.054, "mean_bond_length_angstrom": 1.739, "formation_energy_ev_per_atom": -2.006, "static_dielectric_constant": 7.285, "refractive_index": 1.815, "tauc_gap_ev": 5.501, "bulk_modulus_gpa": 112.684, "shear_modulus_gpa": 64.442, "electronic_dielectric_constant": 3.232, "hse06_gap_between_levels_at_gamma_ev": 4.262, "failures": [], "structure_from_the_learned_potential": {"cubic_cell_side_angstrom": 10.489, "positions_angstrom": {"La": [[8.193, 1.687, 7.079], [7.641, 7.36, 4.39]], "N": [[7.556, 8.935, 0.109], [8.614, 2.835, 3.767], [4.029, 9.434, 7.331], [10.077, 5.419, 9.6], [7.762, 5.079, 2.97], [0.688, 0.481, 9.631], [4.146, 0.45, 0.211], [7.387, 2.312, 1.611], [6.137, 9.073, 2.875], [3.714, 2.871, 5.303], [8.267, 7.27, 8.414], [1.966, 5.214, 0.925], [10.047, 0.766, 5.66], [5.969, 7.697, 8.105], [4.748, 8.201, 0.476], [1.847, 4.885, 6.172], [5.634, 3.129, 3.598], [9.445, 8.591, 5.235], [10.308, 9.463, 1.336], [5.651, 2.842, 9.708], [2.365, 4.678, 3.361], [10.322, 8.145, 9.682], [4.214, 4.245, 7.684], [0.702, 3.298, 9.624], [2.413, 0.383, 5.643], [8.456, 2.713, 9.342], [0.918, 9.75, 3.667], [9.686, 3.944, 7.246]], "O": [[1.781, 1.131, 1.467], [2.45, 8.934, 9.492], [10.291, 4.711, 2.431], [0.567, 9.212, 7.51], [7.395, 4.642, 0.381], [3.817, 6.734, 6.835], [2.168, 5.631, 8.748], [2.496, 9.051, 1.541], [4.41, 5.619, 1.942], [6.483, 6.824, 1.292], [7.515, 10.106, 8.077], [8.725, 0.156, 3.346], [4.746, 5.557, 9.931], [3.654, 3.033, 1.354], [1.665, 8.086, 5.555], [6.724, 4.975, 8.374], [5.038, 0.45, 5.038], [2.945, 2.249, 9.405], [8.938, 6.99, 1.337], [0.959, 7.164, 2.623], [7.172, 6.127, 6.097], [9.867, 5.242, 4.895], [6.289, 2.804, 6.426], [4.412, 1.515, 7.573], [5.592, 8.34, 5.41], [1.132, 2.729, 4.82], [1.341, 1.922, 7.386], [3.543, 8.986, 4.013], [0.002, 6.671, 7.095], [3.872, 1.091, 2.972], [9.86, 1.629, 1.44]], "Si": [[1.072, 8.77, 2.295], [3.885, 0.285, 6.499], [6.268, 8.632, 1.258], [0.92, 9.339, 9.075], [2.992, 5.437, 7.351], [0.219, 8.199, 6.281], [1.17, 5.566, 2.408], [3.447, 9.288, 0.232], [7.085, 3.381, 2.986], [5.107, 9.346, 4.174], [1.052, 1.44, 5.86], [3.233, 4.493, 1.88], [0.391, 0.563, 0.838], [4.432, 1.644, 9.402], [4.751, 3.036, 6.645], [9.219, 8.428, 0.495], [5.342, 4.4, 8.958], [7.019, 6.394, 7.657], [9.817, 6.823, 8.736], [3.352, 1.434, 1.483], [2.327, 3.842, 4.873], [1.408, 1.939, 8.983], [7.815, 5.791, 1.411], [4.921, 6.512, 0.703], [1.239, 4.898, 9.901], [4.782, 8.06, 6.957], [8.694, 1.598, 2.542], [7.307, 2.973, 0.016], [7.28, 8.695, 8.758], [0.103, 4.994, 6.374], [2.178, 9.431, 4.766], [4.649, 1.973, 4.115], [9.67, 3.81, 8.933], [9.853, 10.104, 4.469], [9.26, 4.393, 3.636]]}}, "structure_relaxed_by_dft": {"cubic_cell_side_angstrom": 10.477, "positions_angstrom": {"La": [[8.192, 1.702, 7.07], [7.616, 7.34, 4.376]], "N": [[7.547, 8.931, 0.101], [8.59, 2.824, 3.776], [4.022, 9.444, 7.332], [10.068, 5.417, 9.603], [7.759, 5.071, 2.97], [0.663, 0.48, 9.62], [4.161, 0.441, 0.207], [7.369, 2.293, 1.618], [6.14, 9.065, 2.872], [3.702, 2.859, 5.298], [8.266, 7.269, 8.389], [1.972, 5.218, 0.932], [10.024, 0.757, 5.647], [5.964, 7.698, 8.093], [4.745, 8.187, 0.47], [1.849, 4.881, 6.172], [5.594, 3.172, 3.581], [9.43, 8.568, 5.223], [10.29, 9.459, 1.34], [5.655, 2.829, 9.684], [2.364, 4.668, 3.361], [10.315, 8.133, 9.681], [4.211, 4.241, 7.673], [0.711, 3.295, 9.621], [2.408, 0.387, 5.625], [8.456, 2.706, 9.342], [0.914, 9.733, 3.661], [9.668, 3.95, 7.252]], "O": [[1.793, 1.119, 1.457], [2.448, 8.936, 9.466], [10.278, 4.691, 2.431], [0.558, 9.195, 7.496], [7.376, 4.628, 0.393], [3.814, 6.734, 6.83], [2.167, 5.637, 8.745], [2.491, 9.021, 1.533], [4.421, 5.605, 1.948], [6.477, 6.812, 1.289], [7.504, 10.104, 8.055], [8.707, 0.14, 3.339], [4.739, 5.541, 9.921], [3.648, 3.032, 1.334], [1.665, 8.067, 5.548], [6.726, 4.978, 8.369], [5.04, 0.459, 5.026], [2.942, 2.22, 9.378], [8.922, 6.993, 1.349], [0.936, 7.151, 2.626], [7.156, 6.118, 6.081], [9.869, 5.237, 4.891], [6.289, 2.805, 6.403], [4.42, 1.519, 7.553], [5.583, 8.34, 5.411], [1.118, 2.735, 4.818], [1.312, 1.91, 7.378], [3.542, 8.976, 4.004], [0.011, 6.659, 7.093], [3.882, 1.087, 2.96], [9.866, 1.647, 1.468]], "Si": [[1.067, 8.756, 2.288], [3.877, 0.296, 6.482], [6.261, 8.628, 1.251], [0.909, 9.329, 9.064], [2.993, 5.437, 7.349], [0.216, 8.18, 6.27], [1.167, 5.555, 2.412], [3.444, 9.272, 0.227], [7.061, 3.378, 2.989], [5.105, 9.336, 4.162], [1.04, 1.433, 5.845], [3.236, 4.485, 1.885], [0.387, 0.568, 0.847], [4.433, 1.634, 9.382], [4.752, 3.043, 6.626], [9.207, 8.429, 0.497], [5.345, 4.391, 8.944], [7.011, 6.396, 7.644], [9.808, 6.817, 8.734], [3.362, 1.429, 1.469], [2.323, 3.837, 4.872], [1.397, 1.932, 8.975], [7.809, 5.782, 1.414], [4.911, 6.5, 0.702], [1.241, 4.897, 9.9], [4.77, 8.066, 6.957], [8.679, 1.592, 2.548], [7.299, 2.957, 0.023], [7.274, 8.688, 8.746], [0.108, 4.987, 6.373], [2.173, 9.414, 4.755], [4.644, 1.981, 4.101], [9.662, 3.808, 8.939], [9.836, 10.08, 4.459], [9.249, 4.377, 3.641]]}}, "run_times": ["melt and quench on the learned potential PET-MAD-S 1.6 (with VASP's single points, to correct its pressure), 6 runs (96 to 101 atoms): 4,641 to 5,703 s each on 4 vCPUs (AMD EPYC, Intel Xeon).", "r²SCAN+rVV10 relaxation in VASP, 6 runs (96 to 101 atoms): 159 to 452 s each on 16 vCPUs (AMD EPYC, Intel Xeon).", "r²SCAN response to a field in VASP, 4 runs (96 to 101 atoms): 710 to 1,481 s each on 16 vCPUs (AMD EPYC, Intel Xeon).", "r²SCAN+rVV10 force constants in VASP, 4 runs (96 to 101 atoms): 312 to 474 s each on 16 vCPUs (AMD EPYC, Intel Xeon).", "r²SCAN+rVV10 elastic constants in VASP, 6 runs (96 to 101 atoms): 694 to 1,317 s each on 16 vCPUs (AMD EPYC, Intel Xeon).", "HSE06 levels in VASP, 4 runs (96 to 101 atoms): 138 to 175 s each on 16 vCPUs (AMD EPYC, Intel Xeon).", "r²SCAN optical spectrum in VASP, 4 runs (96 to 101 atoms): 496 to 744 s each on 16 vCPUs (AMD EPYC, Intel Xeon)."]}